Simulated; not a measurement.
{"formula": "Ca3TeS2", "space_group": "P-3m1", "property": "electric field gradients and quadrupole couplings", "method": {"name": "r²SCAN+rVV10", "program": "dft", "known_error": "In our tests on 74 crystals, 83 quadrupole couplings of various elements lay typically 10% from the measured ones, and within 25% four times in five, though small ones can be far off."}, "notes": ["The gradients are for atoms at rest. Vzz is the tensor's principal value of largest size. A coupling is the size of eQVzz/h, for the isotope's tabulated quadrupole moment Q (Stone, IAEA, INDC(NDS)-0833, 2021). A site's number counts its element's sites in the structure's order.", "Spin–orbit coupling is left out, which can move the gradients at and beside Te. In our tests it moved some heavy elements' by next to nothing, and Bi's in Bi₂Se₃ by over half.", "The remaining notes are on the crystal's structure and ground state.", "The gap in r²SCAN+rVV10 is typically 20 to 30% too narrow, by our tests.", "With spin–orbit coupling a gap in r²SCAN+rVV10 is usually too narrow, so it needn't be nearer the real one than the gap without."], "values": {"sites": {"Ca1": {"Vzz_1e21_V_per_m2": 0.55, "asymmetry": 0.0, "isotope": "43Ca", "quadrupole_coupling_size_MHz": 0.54, "highest_NQR_line_MHz": 0.116}, "Ca2": {"Vzz_1e21_V_per_m2": -0.078, "asymmetry": 0.0, "isotope": "43Ca", "quadrupole_coupling_size_MHz": 0.077, "highest_NQR_line_MHz": 0.017}, "Te": {"Vzz_1e21_V_per_m2": 9.15, "asymmetry": 0.0}, "S": {"Vzz_1e21_V_per_m2": -1.08, "asymmetry": 0.0, "Vzz_axis": "along c", "isotope": "33S", "quadrupole_coupling_size_MHz": 1.81, "highest_NQR_line_MHz": 0.907}}}, "structure": {"cell": {"a": 4.16, "c": 10.266}, "sites": [["Ca", "1a", 0, 0, 0], ["Ca", "2d", "1/3", "2/3", 0.3102], ["Te", "1b", 0, 0, 0.5], ["S", "2d", "1/3", "2/3", 0.8445]], "relaxed_in": "r²SCAN+rVV10", "starting_structure": "a calculated one from the Open Quantum Materials Database"}, "ground_state": {"method": "r²SCAN+rVV10", "program": "dft", "energy_above_hull_meV_per_atom": 46, "magnetic_order": "none"}, "notes_on_the_results": {"notes": ["By Löwdin's projections, S's p orbital along the axis of Vzz holds 1.67 electrons, and the two across it 1.66 each on average. These counts move charge from anions to cations, so they compare only between sites with like neighbours, and to about 0.03 electron. In our tests an imbalance of under 0.2 electron followed the gradient poorly."]}, "run_times": {"this_property": ["r²SCAN+rVV10 single point with electric field gradients (6 atoms, 243 k-points): 19 s on 4 vCPUs (Intel Xeon).", "r²SCAN+rVV10 single point (6 atoms, 243 k-points): 18 s on 4 vCPUs (Intel Xeon).", "Together these used 2.5 vCPU-minutes."]}}